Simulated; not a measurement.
{"formula": "La3TiBi5", "space_group": "P6_3/mcm", "property": "dilute substitutional solute", "of": {"solute": "Mn"}, "method": {"name": "r²SCAN+rVV10 supercell, relaxed in a fixed cell and corrected for its strain", "program": "dft", "known_error": "In pure non-magnetic metals, plain r²SCAN missed 22 measured heats of solution by 0.13 eV on average and up to 0.5, 32 changes of volume by 0.6 Å³ and up to 3.8, with transition metals' the worst, and 18 bindings with a vacancy by 0.07 eV and up to 0.2, and all three heats at saturation were 0.3 to 0.7 eV too high; no compound was checked."}, "notes": ["One atom of Mn took the place of one of Ti or La or Bi in a supercell of 54 atoms that repeats every 9.8 Å, and the atoms were relaxed in the fixed cell. Each of four unlike sites was calculated.", "An element's sites are numbered in the order in which the structure lists them.", "The values leave out spin–orbit coupling."], "caution": "Some of these results are doubtful; see the notes after them.", "structure": {"cell": {"a": 9.751, "c": 6.455}, "sites": [["La", "6g", 0.3813, 0, 0.25], ["Ti", "2b", 0, 0, 0], ["Bi", "4d", "1/3", "2/3", 0], ["Bi", "6g", 0.7496, 0, 0.25]], "relaxed_in": "r²SCAN+rVV10", "starting_structure": "a measured one from the Crystallography Open Database"}, "values": {"replaces": "Ti", "heat_of_solution_from_its_element_eV": 0.23, "chemical_potential_of_the_replaced_atom_for_that_heat_from_its_element_eV": -0.76, "heat_of_solution_at_saturation_eV": 0.28, "change_of_volume_Å3_per_solute_atom": 3.4, "solute_moment_μB": 4.2}, "ground_state": {"method": "r²SCAN+rVV10", "program": "dft", "energy_above_hull_meV_per_atom": 0, "magnetic_order": "none"}, "notes_on_the_results": {"notes": ["Its heat of solution on Ti is 0.23 eV, counted from antiferromagnetic δ-Mn (space group Im-3m, lower in r²SCAN+rVV10 than its usual form). That is for the growth of the host that favours the solute most, with a chemical potential, counted from the element at 0 K, of −0.76 eV for Ti, in equilibrium with solid LaBi₂ from our own calculations and solid LaBi from the Materials Project. The heat would be 0.92 eV on La, 2.12 eV on Bi2 and 2.13 eV on Bi1, in the growth that favours each. So those differences needn't be site preferences. The Mn prefers the site of Ti to that of La by 0.82 eV where the host is grown poorest in Ti, the site of Ti to that of La by 0.55 eV where it is poorest in La, and the site of Ti to that of La by 0.66 eV where it is poorest in Bi. At saturation the heat on Ti is 0.28 eV, with chemical potentials, counted from the elements at 0 K, of −0.05 eV for Mn and −0.76 eV for Ti, in equilibrium with solid LaBi₂ from our own calculations, solid LaBi from the Materials Project and solid MnBi from the Materials Project. That heat depends on how stable solid LaBi₂ really is, for which only a predicted structure was used. The higher the heat at saturation, the less dissolves.", "With the Mn on Ti, relaxing moves the nearest atoms: 6 Bi by 0.02 Å outwards; 2 Ti by 0.01 Å outwards. The Mn stays on the site, and as nearest neighbours has 6 Bi at 2.95 Å and 2 Ti at 3.24 Å. By the cell's stress and the host's bulk modulus, each atom of Mn would swell the crystal by 3.4 Å³, or 11% of a mean atom's volume. The Mn has a moment of 4.22 μB. A real solute's may fluctuate or be screened, which this calculation can't show, and its size and heat depend on it. The cell has a net moment of 4.34 μB, along the solute's. The host's largest moments, up to 0.27 μB, are on 1 Ti at 9.7 Å from the solute's site.", "On La the Mn would change the volume by −5.6 Å³, ends 0.74 Å off the site, has a moment of 4.38 μB, and has 5 Bi at 2.89 to 3.21 Å and 1 Ti at 3.40 Å. On Bi2 it would change the volume by −2.7 Å³, has a moment of 4.51 μB, and has 2 Ti at 2.93 Å and 4 La at 3.35 to 3.59 Å.", "With the Mn on Bi1, a check fails. It changes the moments of atoms over 5.6 Å away by up to 0.4 μB, so the supercell has left the crystal's magnetic state. That bears only on a much dearer site's figure.", "No site between the atoms was calculated. Each cell was relaxed again after the Mn had been pushed 0.3 Å off its place, so that no symmetry could hold it. That lowered the cell's energy by 0.06 eV for the lone Mn on La, and the results above are for that form. A lower form may still have been missed. Zero-point motion and the entropy of vibrations are left out."]}, "run_times": {"this_property": ["Choice of a supercell: 3 s on 16 vCPUs (AMD EPYC).", "r²SCAN+rVV10 single point (18 atoms, 324 k-points): 61 s on 4 vCPUs (Intel Xeon 6975P-C).", "r²SCAN+rVV10 single point, 11 runs: from 16 s (18 atoms, 324 k-points) to 10 min (54 atoms, 108 k-points, spin-polarised) on 16 vCPUs (AMD EPYC), summing to 36 min.", "r²SCAN+rVV10 single point (54 atoms, 108 k-points, spin-polarised): 13 min on 32 vCPUs (AMD EPYC).", "r²SCAN+rVV10 relaxation in a fixed cell, 17 runs (54 atoms, 18 k-points): from 29 s (4 steps) to 6.6 min (spin-polarised, 6 steps) on 16 vCPUs, summing to 50 min.", "Together these used 30 vCPU-hours.", "Its runs, timed or not, include those on the perfect crystal, but not any shared ones behind its elements' energies and its competing phases."]}}